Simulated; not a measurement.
{"formula": "SrTiIrO6", "space_group": "P312", "property": "altermagnetism and spin splitting", "method": {"name": "r²SCAN", "program": "dft", "known_error": "Its classing of a given order agreed with a second analysis for all 137 antiferromagnets in our tests, so it is as sure as the calculated order and structure."}, "notes": ["These values belong to the calculated collinear order, which may well not be the real one, and another order would have others.", "The values leave out spin–orbit coupling.", "The remaining notes are on the crystal's structure and ground state.", "With spin–orbit coupling a gap in r²SCAN is usually too narrow, so it needn't be nearer the real one than the gap without.", "The magnetic orders were compared without spin–orbit coupling, which is strong on Ir, and can change which is lowest.", "r²SCAN can choose the wrong magnetic order, or give one to a crystal that really has none."], "caution": "The crystal's structure or ground state is in some doubt; see the notes after the results.", "values": {"is_altermagnet": false, "largest_spin_moment_within_a_sphere_μB": 1.14}, "structure": {"cell": {"a": 5.158, "c": 5.371}, "sites": [["Sr", "1a", 0, 0, 0], ["Ti", "1d", "1/3", "2/3", 0.5], ["Ir", "1f", "2/3", "1/3", 0.5], ["O", "6l", 0.3787, 0.0051, 0.6996]], "relaxed_in": "r²SCAN", "starting_structure": "a calculated one from the Alexandria database"}, "ground_state": {"method": "r²SCAN", "program": "dft", "energy_above_hull_meV_per_atom": 39, "magnetic_order": "antiferromagnetic", "kind_of_order_is_decided_in_this_method": false}, "notes_on_the_results": {"notes": ["In the calculated order, spins are opposed in 2/3 of the Ir–Ir pairs at 5.16 Å and in all at 5.37 Å. The real crystal's pattern can be another.", "It isn't an altermagnet, since a translation takes one spin's atoms to the other's, which makes the two spins' bands the same at every k-point. None of the orders that were searched is one.", "The remaining notes are on the crystal's structure and ground state.", "The magnetic order is undecided, since the states that were compared may fill their orbitals differently.", "Without a U, the gap in r²SCAN of a compound with moments on an open d shell can be several times too narrow."]}}